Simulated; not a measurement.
{"formula": "Tl2DyBiSe4", "space_group": "P2/m", "property": "Bader charges", "method": {"name": "r²SCAN+rVV10, with Bader's analysis of the density", "program": "our DFT code", "known_error": "In our tests on ten compounds of lanthanides with 4f in the core, our DFT code's charge on the lanthanide was 0.03 to 0.08 e higher than VASP's, and no other element's differed by more."}, "notes": ["Sites are numbered by element in the order of the structure's list, and are given only where an element's atoms differ by 0.05 e or more.", "A Bader charge is not an oxidation state: in a salt it's usually smaller, and in an alloy it also counts how the atoms share the space.", "Our own script averages the atoms' charges, and gives any maximum of the density on a bond between two like atoms of a non-metal or metalloid to those atoms.", "The values leave out spin–orbit coupling.", "The remaining notes are on the crystal's structure and ground state.", "Dy is calculated as trivalent, with its 4f electrons held in the core, so their moment and levels are left out. Its PAW file is pslibrary's, regenerated with an added f projector that was set by agreement with VASP.", "The ground state leaves out spin–orbit coupling, which may narrow or close its gap.", "Without spin–orbit coupling, the gap in r²SCAN+rVV10 of a compound of Pb, Bi or Po can be far wider than the real one, as it is in PbTe and Bi₂Te₃."], "caution": "The crystal's structure or ground state is in some doubt; see the notes after the results.", "structure": {"cell": {"a": 7.283, "b": 4.18, "c": 7.993, "beta": 107.53}, "sites": [["Tl", "1a", 0, 0, 0], ["Tl", "1e", 0.5, 0.5, 0], ["Dy", "1f", 0, 0.5, 0.5], ["Bi", "1g", 0.5, 0, 0.5], ["Se", "2m", 0.2292, 0, 0.7084], ["Se", "2n", 0.2545, 0.5, 0.2864]], "relaxed_in": "r²SCAN+rVV10", "starting_structure": "a calculated one from the Alexandria database"}, "values": {"mean_charges_e": {"Tl": 0.56, "Dy": 1.88, "Bi": 1.17, "Se": -1.04}, "charges_of_unlike_sites_e": {"Se1": -1.11, "Se2": -0.98}, "mean_basin_volumes_Å3": {"Tl": 30.5, "Dy": 16.8, "Bi": 23.6, "Se": 32.7}}, "ground_state": {"method": "r²SCAN+rVV10", "program": "our DFT code", "energy_above_hull_meV_per_atom": 3, "magnetic_order_without_4f_moments": "none"}, "notes_on_the_results": {"notes": ["The remaining notes are on the crystal's structure and ground state.", "A further run in VASP shows that spin–orbit coupling may open, close or invert a gap in the ground state."]}, "run_times": {"this_property": ["Our DFT code, r²SCAN+rVV10 single point with Bader charges (8 atoms, 168 k-points): 20 s on 4 vCPUs (AMD EPYC)."]}}